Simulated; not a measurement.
{"material": "amorphous Zn₅₄Mg₂₇Al₁₉ oxide", "nominal_atomic_percent": {"Al": 9.07, "Mg": 12.89, "O": 52.27, "Zn": 25.78}, "how_its_cells_were_made": "The learned potential PET-MAD-S 1.6 cooled 6 melts of about 100 atoms (starting temperature 3100 to 3800 K) at 68 to 83 K/ps, with its pressure corrected to DFT's, to 45% of their starting temperature, and then to 300 K in a few ps. VASP, in r²SCAN+rVV10 without spin, then relaxed each glass's atoms and volume at 0 K. Springs kept the hot anions from pairing. So fast a quench leaves more disorder than a real glass has, and the composition may really crystallise or unmix.", "cell": "Number 1 of 6. One cell's values scatter about the glass's.", "atoms_in_the_cell": {"Al": 10, "Mg": 13, "O": 54, "Zn": 26}, "structure": {"method": "A learned potential's quench, last relaxed in r²SCAN+rVV10 by our DFT code.", "cubic_cell_side_angstrom": 10.738, "positions_angstrom": {"Al": [[10.34, 8.87, 6.78], [10.51, 10.23, 3.97], [9.69, 8.94, 9.83], [8.82, 3.19, 5.5], [4.74, 9.31, 5.56], [2.5, 4.32, 9.36], [4.95, 5.89, 5.88], [1.9, 10.42, 6.13], [7.82, 6.2, 5.77], [8.97, 6.59, 8.38]], "Mg": [[4.18, 1.52, 5.35], [10.55, 2.69, 10.56], [0.77, 2.12, 4.04], [9.64, 5.81, 0.29], [6.31, 3.8, 3.87], [0.12, 4.98, 4.89], [1.75, 7.25, 5.26], [9.21, 4.21, 2.57], [5.55, 0.73, 2.59], [1.45, 4.64, 1.69], [10.47, 10.54, 1.29], [1.37, 10.67, 9.46], [8.56, 3.6, 8.37]], "O": [[2.15, 3.36, 7.88], [0.35, 3.96, 3.16], [8.91, 7.38, 9.93], [7.03, 1.56, 1.33], [4.38, 7.61, 6.04], [0.73, 6.33, 0.99], [5.4, 7.24, 2.54], [6.94, 0.29, 8.87], [8.98, 10.25, 0.01], [2.26, 6.12, 9.08], [10.08, 7.22, 7.23], [10.12, 0.93, 2.98], [7.84, 7.67, 4.8], [9.64, 9.78, 5.43], [0.07, 6.83, 4.26], [1.52, 5.53, 6.17], [0.77, 1.05, 0.25], [1.44, 0.63, 7.56], [8.7, 6.14, 2.09], [4.75, 9.75, 3.84], [3.92, 5.0, 4.83], [6.44, 5.33, 5.16], [6.3, 4.27, 1.94], [9.63, 9.65, 8.19], [5.76, 6.2, 0.02], [9.21, 3.82, 0.67], [8.19, 3.06, 3.86], [4.05, 3.71, 9.88], [2.6, 2.5, 4.72], [7.46, 6.49, 7.53], [4.93, 8.2, 8.98], [5.32, 2.14, 3.95], [3.36, 4.53, 2.06], [10.45, 9.05, 2.65], [7.86, 2.54, 6.79], [3.75, 1.3, 1.73], [9.05, 4.95, 5.7], [6.93, 3.93, 9.35], [7.37, 10.37, 3.41], [2.59, 7.43, 3.5], [1.34, 8.79, 6.45], [9.81, 5.11, 8.85], [5.72, 9.73, 1.0], [9.85, 2.19, 8.8], [0.65, 8.99, 10.18], [4.8, 5.39, 7.59], [1.27, 0.12, 4.57], [3.2, 0.6, 9.7], [3.21, 8.6, 0.77], [1.5, 3.69, 10.68], [6.23, 9.97, 6.35], [10.52, 2.79, 5.65], [3.63, 10.52, 6.17], [4.82, 2.15, 7.13]], "Zn": [[3.62, 8.76, 2.65], [7.29, 3.3, 0.48], [6.02, 9.46, 8.27], [1.81, 7.5, 10.61], [3.24, 1.55, 8.07], [3.93, 6.02, 3.19], [7.13, 0.04, 0.16], [3.73, 7.03, 8.07], [3.66, 2.86, 3.06], [2.65, 3.99, 5.95], [0.66, 5.78, 7.82], [4.79, 4.54, 0.71], [6.54, 1.21, 7.12], [6.36, 8.85, 2.87], [2.54, 1.98, 0.38], [0.87, 7.42, 2.57], [5.02, 7.95, 0.24], [7.74, 9.59, 5.17], [8.24, 1.33, 2.86], [0.46, 2.32, 7.37], [9.19, 7.46, 3.43], [5.29, 3.54, 8.38], [3.98, 10.46, 0.43], [8.88, 0.59, 8.77], [6.82, 6.15, 1.75], [6.23, 5.93, 8.95]]}}, "density": {"method": "The volume that VASP's r²SCAN+rVV10 gave after the learned potential's quench.", "known_error": "It was 4% from the measured density (root mean square) in 45 oxide glasses and dense films.", "g_per_cm3": 4.22}, "thermal_conductivity": {"method": "Calculated by the harmonic theory of Allen and Feldman, in r²SCAN+rVV10 without spin, by our plane-wave PAW DFT code. That relaxed the cell's atoms again at its volume, to 0.003 eV/Å, and found its force constants by perturbation theory, at 500 eV and Γ. They were interpolated to 4×4×4 wavevectors, with the long-ranged forces of the Born charges. A mode's diffusivity sums its couplings to the others by the heat flux, and we gave that sum's delta function a Gaussian's standard deviation of 1.1 meV, which is four spacings of the lower half of the modes. The modes have Bose–Einstein statistics, and the structure is frozen at every temperature. Anharmonicity, the long free paths of sound waves, any electrons' heat and a film's interfaces are left out.", "known_error": "It usually reads low, and it failed its check on films. For about 55 bulk oxide glasses at room temperature, it gave a median 0.8 of the measured value, and 0.65 to 1.1 for eight in ten. About a quarter of those were measured as diffusivities, which we multiplied by our own heat capacities. For 19 oxide and nitride films the median was 0.8 too, but that range was 0.5 to 1.6, and it predicted the changes between one laboratory's films no better than assuming none. In–Zn and In–Ga–Zn oxides read 0.45 to 0.75, and no oxide of Hf or Zr could be checked. Other temperatures are nearly unchecked, and the cold values can be much lower still, as Si₃N₄'s was at 100 K.", "at_300_k_w_per_m_k": 0.898, "along_x_y_and_z_at_300_k_w_per_m_k": [0.828, 0.897, 0.968], "by_temperature_w_per_m_k": {"100 K": 0.47, "150 K": 0.643, "200 K": 0.761, "250 K": 0.842, "300 K": 0.898, "400 K": 0.966, "500 K": 1.0, "600 K": 1.03}}, "dielectric_response": {"method": "Perturbation theory in r²SCAN+rVV10 by our DFT code, on a shifted 2×2×2 mesh, with the ions' part from the harmonic modes at Γ. One soft mode can dominate that part in a cell.", "known_error": "These weren't themselves checked against measurements. In 356 oxide cells both constants were a median 2% above those of a method in VASP, whose static constant erred by about 25% against measured oxides. That one was 1.6 to 1.8 times too high for five of nine films with much La or Zr, and only 0.4 to 0.6 of the four highest measured constants, those of Nb₂O₅, SrTa₂O₆, LaLuO₃ and a bismuth borate.", "electronic_dielectric_constant": 3.39, "static_dielectric_constant": 10.7, "mean_born_charges_e": {"Al": 2.58, "Mg": 1.98, "O": -1.92, "Zn": 1.99}}, "run_times": ["r²SCAN+rVV10 relaxation, perturbation theory with a field and Allen–Feldman sums in our DFT code (103 atoms): 526 s on 16 vCPUs (AMD EPYC)."]}